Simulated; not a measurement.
{"formula": "ZrTi2NiPd3As4", "space_group": "Pm", "property": "relaxed structure and formation energy", "method": {"name": "r²SCAN", "program": "dft", "known_error": "On compounds other than oxides and halides in our tests, it missed measured formation enthalpies by 0.06 eV per atom and volumes by 1.6% on average. Its competing phases and elements may have used any of our builds. Put on one zero, their energies agreed within 0.13 meV per atom in nine of ten, but about one magnetic run in fifty ended in another state."}, "notes": ["A learned potential took the relaxation's first steps, and DFT finished it. No distortion of lower symmetry was looked for, except any that an order of spins or orbitals brings, so the crystal may be unstable against one.", "The hull is built from a list of measured and predicted phases of these elements, in the same method. Most of those were relaxed by a learned potential and then loosely by DFT, which in a few left the potential's cell as it was.", "In our tests the cohesive energies of 22 transition metals missed by 0.4 eV per atom on average, and a compound carries its elements' errors in proportion.", "The states at the Fermi level are averaged over about 0.1 eV.", "A label such as Ti1 counts that element's sites, in the structure's order.", "The formation energy is relative to ω-Zr (lower in r²SCAN than its usual form), ω-Ti (lower in r²SCAN than its usual form), ferromagnetic fcc Ni, fcc Pd (ferromagnetic in r²SCAN, unlike the real metal; the moments lower that metal by about 10 meV per Pd atom) and black As (not its usual form).", "Our list of phases has no other structure of this formula, so none was compared."], "values": {"formation_energy_eV_per_atom": -0.779, "energy_above_hull_meV_per_atom": 35, "cohesive_energy_eV_per_atom": 4.73, "band_gap_eV": 0.0, "states_at_fermi_level_per_eV_per_atom": 0.17, "unenhanced_sommerfeld_coefficient_mJ_per_K2_per_mol_of_atoms": 0.4, "density_g_per_cm3": 7.85, "volume_Å3_per_atom": 16.62, "magnetic_order": "none", "dimensions_of_bonding": 3, "is_polar": true, "nearest_neighbours_Å": {"Ni–As": 2.33, "Pd–As": 2.42, "Ti–As": 2.58, "Zr–As": 2.73}, "neighbours": {"Zr": "5 As (2 at 2.73, 1 at 2.75 and 2 at 2.88 Å), 5 Pd (1 at 2.88 and 4 at 2.97 Å), 1 Ni at 3.07 Å and 4 Ti (1 at 3.38, 1 at 3.39 and 2 at 3.40 Å)", "Ti1": "5 As (3 at 2.58 and 2 at 2.84 Å), 5 Pd (2 at 2.86, 2 at 2.98 and 1 at 3.22 Å), 1 Ni at 2.94 Å and 2 Zr at 3.38 and 3.39 Å", "Ti2": "5 As (1 at 2.64, 2 at 2.71 and 2 at 2.77 Å), 4 Pd (1 at 2.87, 2 at 2.88 and 1 at 3.14 Å), 2 Ni at 2.97 Å and 2 Zr at 3.40 Å", "Ni": "4 As (1 at 2.33, 2 at 2.36 and 1 at 2.57 Å), 2 Pd at 2.78 Å, 3 Ti (1 at 2.94 and 2 at 2.97 Å) and 1 Zr at 3.07 Å [NiAs₄ tetrahedron, uneven bonds, angles 89 to 117°]", "Pd1": "4 As (1 at 2.42, 2 at 2.52 and 1 at 2.70 Å), 2 Pd at 2.76 Å, 1 Zr at 2.88 Å and 3 Ti (2 at 2.88 and 1 at 3.22 Å)", "Pd2": "4 As (1 at 2.53, 2 at 2.58 and 1 at 2.81 Å), 2 Pd at 2.76 Å, 3 Ti (2 at 2.86 and 1 at 2.87 Å) and 2 Zr at 2.97 Å [PdAs₄ tetrahedron, uneven bonds, angles 95 to 119°]", "Pd3": "4 As (2 at 2.47, 1 at 2.50 and 1 at 2.52 Å), 2 Ni at 2.78 Å, 2 Zr at 2.97 Å and 3 Ti (2 at 2.98 and 1 at 3.14 Å) [PdAs₄ tetrahedron, angles 94 to 120°]", "As1": "1 Ni at 2.33 Å, 3 Pd (2 at 2.58 and 1 at 2.70 Å) and 3 Ti (1 at 2.58 and 2 at 2.77 Å)", "As2": "3 Pd (1 at 2.42 and 2 at 2.47 Å), 1 Ni at 2.57 Å, 2 Ti at 2.71 Å and 1 Zr at 2.75 Å", "As3": "2 Ni at 2.36 Å, 2 Pd at 2.50 and 2.53 Å, 3 Ti (1 at 2.64 and 2 at 2.84 Å) and 2 Zr at 2.73 Å", "As4": "4 Pd (3 at 2.52 and 1 at 2.81 Å), 2 Ti at 2.58 Å and 2 Zr at 2.88 Å"}, "shortest_distances_of_other_pairs_Å": {"Zr–Zr": 3.81, "Ti–Ti": 3.81, "Ni–Ni": 3.81}, "lowest_mixture_of_other_formulas": [{"formula": "Ti3Ni2Pd2As4", "space_group": "Pm", "share_of_atoms": 0.5, "formation_energy_eV_per_atom": -0.757, "structure_is_from": "OQMD"}, {"formula": "Zr3Pd4As4", "space_group": "Pm", "share_of_atoms": 0.315, "formation_energy_eV_per_atom": -0.934, "structure_is_from": "OQMD"}, {"formula": "TiAs", "space_group": "P6_3/mmc", "share_of_atoms": 0.091, "formation_energy_eV_per_atom": -1.06, "structure_is_from": "the Materials Project"}, {"formula": "Pd5As2", "space_group": "P6_3", "share_of_atoms": 0.059, "formation_energy_eV_per_atom": -0.376, "structure_is_by_analogy": true}, {"formula": "ZrPd5As", "space_group": "P4/mmm", "share_of_atoms": 0.035, "formation_energy_eV_per_atom": -0.662, "structure_is_from": "Alexandria"}], "energy_above_that_mixture_meV_per_atom": 35}, "structure": {"cell": {"a": 6.429, "b": 3.81, "c": 7.467, "beta": 90.87}, "sites": [["Zr", "1a", 0, 0, 0], ["Ti", "1a", 0.4985, 0, 0.8565], ["Ti", "1b", 0.0781, 0.5, 0.3715], ["Ni", "1a", 0.3943, 0, 0.2382], ["Pd", "1a", 0.9132, 0, 0.6211], ["Pd", "1b", 0.1907, 0.5, 0.7448], ["Pd", "1b", 0.6784, 0.5, 0.1242], ["As", "1a", 0.3221, 0, 0.5431], ["As", "1a", 0.7847, 0, 0.315], ["As", "1b", 0.2932, 0.5, 0.0729], ["As", "1b", 0.7589, 0.5, 0.795]], "relaxed_in": "r²SCAN", "before_relaxation": {"source": "a calculated one from the Open Quantum Materials Database", "space_group": "Pm", "cell": {"a": 6.424, "b": 3.839, "c": 7.517, "beta": 90.73}, "sites": [["Zr", "1a", 0, 0, 0], ["Ti", "1a", 0.4991, 0, 0.8593], ["Ti", "1b", 0.0771, 0.5, 0.37], ["Ni", "1a", 0.3929, 0, 0.2392], ["Pd", "1a", 0.9098, 0, 0.6207], ["Pd", "1b", 0.1911, 0.5, 0.7419], ["Pd", "1b", 0.6797, 0.5, 0.1249], ["As", "1a", 0.325, 0, 0.5447], ["As", "1a", 0.7822, 0, 0.3158], ["As", "1b", 0.2934, 0.5, 0.0708], ["As", "1b", 0.7583, 0.5, 0.794]]}}, "notes_on_the_results": {"notes": ["Through its 5 As, Zr shares edges with 2 Zr, 4 Ti, 1 Ni and 5 Pd, and corners with 4 Ti, 3 Ni and 5 Pd. Through its 5 As, Ti1 shares edges with 2 Zr, 2 Ti, 1 Ni and 5 Pd, and corners with 4 Zr, 4 Ti (Ti–As–Ti 131 to 137°), 3 Ni and 5 Pd. Through its 5 As, Ti2 shares edges with 2 Zr, 2 Ti, 2 Ni and 4 Pd, and corners with 4 Ti (Ti–As–Ti 131 to 137°), 2 Ni and 6 Pd. Through its 4 As, Ni shares edges with 1 Zr, 3 Ti and 2 Pd, and corners with 3 Zr, 5 Ti, 2 Ni (Ni–As–Ni 108°) and 6 Pd. Through its 4 As, Pd1 shares edges with 1 Zr, 3 Ti and 2 Pd, and corners with 3 Zr, 3 Ti, 2 Ni and 6 Pd (Pd–As–Pd 98 to 129°). Through its 4 As, Pd2 shares edges with 2 Zr, 3 Ti and 2 Pd, and corners with 5 Ti, 4 Ni and 4 Pd (Pd–As–Pd 95 to 113°). Through its 4 As, Pd3 shares edges with 2 Zr, 3 Ti and 2 Ni, and corners with 2 Zr, 3 Ti and 8 Pd (Pd–As–Pd 101 to 129°).", "No lower state came from starting with parallel or opposed spins.", "It has no gap, as the valence and conduction bands overlap, by at least 0.26 eV."]}, "run_times": {"relaxation_and_ground_state": ["The learned potential PET-OMat, first guess at the structure, which DFT may not use (11 atoms): 7 s on 4 vCPUs (AMD EPYC).", "r²SCAN single point, 4 runs (11 atoms): from 25 s to 38 s (both of those: 192 k-points, light settings) on 4 vCPUs (Intel Xeon), summing to 2.0 min.", "r²SCAN single point, 9 runs: from 10 s (11 atoms, 192 k-points, spin-polarised, light settings) to 77 s (22 atoms, 96 k-points, spin-polarised, light settings) on 16 vCPUs, summing to 5.4 min.", "r²SCAN relaxation (11 atoms, 210 k-points, 5 steps): 29 s on 16 vCPUs (Intel Xeon).", "r²SCAN single point with band energies, 3 runs (11 atoms, 240 k-points): from 13 s (bands at 30 k-points) to 92 s (bands at 1,149 k-points) on 16 vCPUs, summing to 2.2 min.", "r²SCAN single point with band energies (11 atoms, 240 k-points, bands at 10 k-points): 52 s on 4 vCPUs (Intel Xeon).", "Together these used 2.4 vCPU-hours."]}}